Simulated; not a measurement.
{"step": "MoF6* + SiI3* → MoF5* + SiFI3*", "face": "tetragonal MoSi₂(112)", "about": "Part of a network of reactions for the thermal atomic layer deposition of MoSi2 on itself. The slab was cut from the crystal at rev-vdW-DF2's lattice (a = 3.215, c = 7.867 Å), and is 8.3 Å thick, with its lowest 57% of atoms held and Si outermost. In rev-vdW-DF2 it had the lowest surface energy of 19 endings of 9 low-index faces that aren't polar, each in its smallest cell, at chemical potentials midway between those of the film's equilibria with its two neighbouring solids. In rev-vdW-DF2's tests of this slab with Cl, CO and an adatom, a finer k-mesh than the energies' moved an energy of adsorption by up to 0.02 eV (1.8%), a wider cell (where the site was the same) by 0.03 eV (2.3%), and more held layers by 0.09 eV (7.4%), where the percentages are of those energies' mean size. Its outer atoms shift off their symmetric places, in patterns that lie within 0.02 eV a cell of one another. The film is taken to be this form of the crystal, though it may grow in another, or be amorphous.", "method": "Plane-wave PAW DFT in our DFT code. rev-vdW-DF2 made the structures and vibrations, from starts that learned potentials proposed, and r²SCAN+rVV10, optB88-vdW and RPBE are single points on those structures. optB88-vdW is close kin to rev-vdW-DF2, so their agreement shows little, and RPBE has no dispersion, so it binds large fragments too weakly. A star marks what is adsorbed. Each fragment is alone in its cell on a clean face, where a film that grows is crowded and rough. Energies are electronic, with no zero-point energy unless they say so. The slab is Mo32Si80, with its lowest 64 atoms held, in a cell of 1.65 nm² by 27.5 Å, with a dipole correction. Its k-mesh is 2×2 shifted for structures and 2×2 shifted for energies, which are extrapolated from a Gaussian smearing of 0.2 eV. Each energy had a search for lower electronic states. rev-vdW-DF2's also tested for a magnet, and the other methods have spin only where it found one. Wavenumbers are with the slab held still, so by the reduced mass the stretch of a bond to one of its atoms is too low, by up to about half where that atom is much the lighter. Reactants and products are each at their lowest found, and apart, from runs that aren't among those timed here. For a metal complex that any cycle doses, a whole silane, H2, O2, O3 and N2O, that is only among the forms in which it lands from the gas. Atoms count as bonded within 1.22 times the sum of their covalent radii plus 0.1 Å, and hollows of different stacking aren't told apart.", "search": "The learned potential PET-MAD began 36 scans and 80 guesses with the bonds half made, and refined the lowest. Another learned potential climbed from 32 copies of the lowest tops. DFT tried 1 of the lowest paths, and a lower one may exist. Moves between sites and conformers are taken to be faster than the step. One calculator jumped between all these structures, which is the likely cause of any warning on its trajectory's energy.", "known_errors": ["Against 15 barriers of small molecules on Ru, Rh, Ir and NiAl, derived from measurements (three are those of functionals that match molecular beams, one of them RPBE), the mean absolute error was 0.41 eV (46% of the mean size) in rev-vdW-DF2, 0.50 (55%) in r²SCAN+rVV10, 0.35 (39%) in optB88-vdW and 0.16 (18%) in RPBE. On average rev-vdW-DF2 put the 7 from the gas 0.56 eV (77%) too low, the 5 splittings on the surface 0.29 eV (31%) too low and the 3 recombinations 0.28 eV (22%) too high. In rev-vdW-DF2, 29 differences between them of over 0.2 eV (0.87 on average) were 58% off, and 86% had the right sign. So rev-vdW-DF2 missed our pass mark (0.2 eV and 25%, with differences under 50% off and 85% right in sign). RPBE met it. Trends between faces are barely tested. No measured case had a halogen, a precursor or a large ligand, or was on Mo or a silicide.", "In all 26 whole reactions that were checked against tabulated enthalpies (of metal halides, carbonyls and RuO₄), all four methods put the way from the gaseous precursor to the film too far uphill, by a mean 1.6 to 1.9 eV a molecule (47% to 57% of the mean size). Their spread doesn't show this error, and how it's shared among the steps is unknown.", "A random 162 steps were searched again on PET-MAD alone, about three times as hard and from another seed. In rev-vdW-DF2 its top was over 0.1 eV lower (about 14% of a typical barrier) in 24, and that much higher in 11. Only 10 of the lower ones were converged saddles that lead to the products, and those were at most 0.5 eV lower.", "As a test of the program alone, VASP made r²SCAN+rVV10 single points on the same structures for 1099 steps of smaller fragments without spin. Its barriers differed from our DFT code's by a mean 0.004 eV (0.6% of their mean size), and by at most 0.03."], "outcome": "On the lowest proposed path DFT couldn't converge this step's saddle, so the barrier is only an estimate, which may be too high or too low. The top is no stationary point: DFT relaxed it with its reacting coordinates held where PET-MAD's path was highest, and with springs on any other bond within the adsorbate that was about to part. ", "reaction_energy_eV": {"r²SCAN+rVV10": -0.92, "optB88-vdW": -0.83, "RPBE": -0.39, "signs": "agree"}, "in_rev-vdW-DF2": {"apart": {"MoF6*": "F to 1 Si (×2)", "SiI3*": "Si to 1 Si", "MoF5*": "Mo to 1 Mo and 2 Si; F to 1 Si (×3)", "SiFI3*": "I to 1 Si (×3)"}, "at_the_top": {"bonds_to_the_slab_Å": {"F2–Si(s)": [1.72], "Si9–Si(s)": [2.38], "I11–Si(s)": [2.63]}, "own_bonds_Å": {"Mo1–F2": 2.23, "Mo1–F3": 1.86, "Mo1–F4": 1.88, "Mo1–F6": 1.86, "Mo1–F7": 1.84, "F5–Si9": 1.64, "I8–Si9": 2.49, "Si9–I10": 2.51, "Si9–I11": 3.02}, "bader_charge_e": -1.39, "bader_charges_e": {"Mo1": 2.41, "F2": -0.85, "F3": -0.61, "F4": -0.59, "F5": -0.88, "F6": -0.61, "F7": -0.56, "I8": -0.44, "Si9": 1.52, "I10": -0.41, "I11": -0.37}, "work_function_eV": {"clean": 4.59, "with_it": 5.5}, "moment_of_the_cell_μB": 1.81, "largest_move_of_a_slab_atom_Å": 0.51, "wavenumbers_cm-1": "15i 11 13 19 28 34 36 47 53 70 75 80 85 94 118 129 138 145 151 169 184 192 193 201 267 377 389 451 603 638 654 684 745", "structure_Å": "Mo1 0.00 0.00 3.13; F2 -1.54 0.90 1.79; F3 -0.18 -1.59 2.17; F4 1.34 -0.73 4.24; F5 -3.17 -1.83 2.59; F6 1.09 1.40 2.55; F7 -1.25 0.41 4.43; I8 -4.99 -4.05 3.83; Si9 -4.80 -1.96 2.49; I10 -5.26 0.28 3.51; I11 -7.81 -2.05 2.34; Si(s) -1.60 0.89 0.07; Si(s) -4.95 -2.16 0.12; Si(s) -8.63 -2.73 -0.07"}}, "notes": ["MoF6* is taken as it lands from the gas, with no full bond from its Mo to the slab. A form with one may be much lower, and may be the one in which it lands on another face.", "SiFI3* is taken as it lands from the gas, with no full bond from its Si to the slab. A form with one may be much lower, and may be the one in which it lands on another face.", "Whatever has over nine atoms other than H is in a wider cell than the rest. Each energy is taken against its own cell's clean slab.", "Past the top further bonds part, to give MoF4* + SiFI2* + F* + I*, so the path doesn't end at the equation's products, and any backward rate follows only from detailed balance."], "run_times": ["a search for a fragment's poses with the learned potential PET-MAD (119 atoms): 988 s on 16 vCPUs (AMD EPYC).", "a search for a step's saddles with the learned potential PET-MAD (123 atoms): 6,051 s on 16 vCPUs (AMD EPYC).", "rev-vdW-DF2 search for a saddle and its ends in our DFT code, with the learned potential PET-MAD choosing the steps (123 atoms): 18,184 s on 16 vCPUs (AMD EPYC).", "rev-vdW-DF2 relaxation of a slab in our DFT code (112 atoms): 64 s on 16 vCPUs (AMD EPYC).", "rev-vdW-DF2 single point on a slab in our DFT code, with a search for lower electronic states, 3 runs (112 to 123 atoms): 41 to 338 s each on 16 vCPUs (AMD EPYC, Intel Xeon).", "r²SCAN+rVV10 single point on a slab in our DFT code, with a search for lower electronic states, 2 runs (112 to 123 atoms): 120 to 203 s each on 16 vCPUs (AMD EPYC).", "optB88-vdW single point on a slab in our DFT code, with a search for lower electronic states, 2 runs (112 to 123 atoms): 40 to 732 s each on 16 vCPUs (AMD EPYC, Intel Xeon).", "RPBE single point on a slab in our DFT code, with a search for lower electronic states, 2 runs (112 to 123 atoms): 36 to 110 s each on 16 vCPUs (AMD EPYC).", "searches for saddles and their ends with a learned potential, and not DFT (123 atoms): 28 s on one shared H100.", "rev-vdW-DF2 force constants of an adsorbate by finite differences in our DFT code, 2 runs (123 atoms): 3,823 to 3,833 s each on 16 vCPUs (Intel Xeon)."]}